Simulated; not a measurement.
{"material": "anatase TiO₂ with 2 Zr for Ti in 8 formula units, with its cations in a quasi-random order, stress-free", "wanted": "its permittivity, soft modes and gap, as a capacitor's dielectric", "series": ["anatase TiO₂ with n times 1 Zr for Ti, with its cations in a quasi-random order, stress-free: the share changes", "anatase TiO₂ with 2 M for Ti in 8 formula units, with its cations in a quasi-random order, stress-free: M changes"], "method": "Plane-wave PAW DFT in VASP 6.6.1 (a patched build, r10), at 0 K and without spin, in a neutral periodic cell, Ti₆Zr₂O₁₆. It has a cutoff of 600 eV, mostly the GW potentials, a correction for Pulay stress, and 8 k-points, moved a quarter of a step off Γ. Its cations' order is the one in that cell whose pair correlations are nearest to a random alloy's. The learned potential PET-MAD searched for distortions from 34 shaken starts, and PBEsol relaxed its lowest 2 minima and went on from the lowest. Each functional relaxed the atoms and the lattice itself, and went on downhill wherever a vibration at Γ was unstable, alone or with a strain, whose stiffness was taken from the learned potential. So only distortions with this cell's period were tried. Force constants are by central differences: along all 69 directions in PBEsol, and along the soft and polar ones (16 in r²SCAN+rVV10 and 19 in the LDA) in the others, with PBEsol's between the rest. Optical permittivities and Born charges are by perturbation theory, which VASP doesn't have for meta-GGAs. So each permittivity that is labelled r²SCAN+rVV10 has that functional's structure and forces, but PBEsol's optical part and Born charges on that structure. For fields of 1 MV/cm, the atoms are relaxed at fixed strain under the field's forces on their zero-field Born charges, with the symmetry that the field leaves. Gaps are on a finer mesh through Γ. A hybrid's is for the r²SCAN+rVV10 structure, as PBEsol's gap there plus the hybrid's change from it on a coarse mesh. The dielectric-dependent hybrid is PBE0 with its share of exact exchange set to 1 over PBEsol's mean optical permittivity there.", "definitions": "Permittivities are relative and at fixed strain, for one domain with classical ions at 0 K, and have no part from moving walls, hopping defects or carriers. a, b and c are the conventional axes of the ideal anatase structure, as this cell deforms them. Where it shears them, values along a, b and c are along the three perpendicular directions that lie nearest to them. A mean is a third of the trace. A numerical range is for every force constant being 0.1 eV/Å² stiffer or softer, and a permittivity is given as over a value where a direction that carries a dipole is too flat to resolve. The permittivity between two fields is the change in electric displacement over the change in field, each applied to the relaxed cell. An axis's soft mode is the lowest transverse vibration that gives at least a tenth of the ions' permittivity along it, or else the one that gives most. Where several give about a tenth, a slight change in the forces can change which that is. A negative frequency is an imaginary one. A polar distortion is one that allows a polarisation which the ions on their ideal sites wouldn't, and may be only a dopant's off-centring. Shifts are from the nearest ideal sites, less the anions' mean shift. Their polarisation has no part from the electrons, and includes that of the atoms that move around a dopant or vacancy, which isn't ferroelectricity. Space groups hold within 0.012 Å, and coordinations are Hoppe's effective ones. A cell's framework is the bonds of the cations on Ti's sites, up to 1.3 times each one's mean length. The cell counts as its phase while it keeps most of the ideal framework's bonds, gains few others, and keeps roughly its shape, so it may be tilted, distorted, or rebuilt around a dopant.", "known_errors": ["Against measurements, where the first method is judged by marks that were set beforehand. In these checks alone, a cell with any polar distortion counts as having a 1/ε of 0, since none of the measured crystals is ferroelectric.", "1/ε of rutile, anatase, SnO₂ and GeO₂ at room temperature, in r²SCAN+rVV10, PBEsol and the LDA: 7 values are off by a mean 27%, 31% and 21%, or with signs −23%, −31% and −19% (mark 20%). That misses.", "1/ε of rutile, titanates and BaZrO₃ under 50 K, in r²SCAN+rVV10, PBEsol and the LDA: 6 values are off by a mean 32%, 49% and 31%, or with signs −27%, −49% and −2.7% (mark 20%). That misses.", "1/ε between undoped oxides or their axes, in r²SCAN+rVV10, PBEsol and the LDA: 20 changes are off by 23%, 24% and 26% of their mean size (mark 50%); the sign is right in 20, 20 and 20 of 20 (mark 80%). That passes. Scored again afterwards, with each polar cell's own permittivity: 20 changes are off by 24%, 26% and 26% of their mean size; the sign is right in 20, 19 and 20 of 20.", "1/ε with doping or alloying, in rutile, perovskites and MgO, where Al in rutile has only a sign, in r²SCAN+rVV10, PBEsol and the LDA: 7 changes are off by 132%, 122% and 136% of their mean size (mark 50%); the sign is right in 8, 5 and 7 of 10 (mark 80%). That misses. Scored again afterwards, with each polar cell's own permittivity: 7 changes are off by 62%, 72% and 63% of their mean size; the sign is right in 8, 6 and 7 of 10.", "SrTiO₃'s permittivity between ±1 MV/cm at room temperature, from a fit that is probably extrapolated, and which of two directions in rutile a field lowers more, in r²SCAN+rVV10, PBEsol and the LDA: 1 value is off by 39%, 54% and 17%, or with signs 39%, 54% and 17% (mark 30%); the sign is right in 1, 1 and 1 of 1 (mark 100%). That misses.", "Undoped oxides' soft modes at room temperature, in r²SCAN+rVV10, PBEsol and the LDA: 11 values are off by a mean 17%, 27% and 15%, or with signs −14%, −27% and −9% (mark 15%). That misses.", "Undoped oxides' lattice constants at room temperature, in r²SCAN+rVV10, PBEsol and the LDA: 12 values are off by a mean 0.2%, 0.3% and 1.2%, or with signs −0.2%, −0.3% and −1.2% (mark 0.5%). That passes.", "Undoped oxides' optical permittivity, which for the first method is PBEsol's on its structure, in r²SCAN+rVV10, PBEsol and the LDA: 7 values are off by a mean 15%, 16% and 15%, or with signs 15%, 16% and 15% (mark 10%). That misses.", "Undoped oxides' gaps, mostly optical ones, in HSE06, the dielectric-dependent hybrid, r²SCAN+rVV10, PBEsol and the LDA: 18 values are off by a mean 8%, 6%, 29%, 42% and 40%, or with signs −2.6%, 3.0%, −29%, −42% and −40% (mark 10%); 11 changes are off by 38%, 20%, 38%, 48% and 43% of their mean size (mark 50%); the sign is right in 10, 11, 10, 9 and 10 of 11 (mark 80%). That passes.", "A ferroelectric cell's permittivity is that of one frozen domain. So a dopant or strain that makes it more polar can lower it here, and yet raise it at room temperature, by bringing the Curie point nearer. No such permittivity has a check against measurements.", "A finer k-mesh moved a soft mode's force constant by up to 0.1 eV/Å² in rutile, anatase and SrTiO₃, which is about 3% of a permittivity of 100, and 30% of one of 1,000. Equivalent axes can differ by as much. Four cases were repeated whole on finer meshes, which moved their gaps by under 1%.", "In the first 63 repeats in Quantum ESPRESSO, with other potentials, PBEsol's 1/ε differed by a median 3%. Soft crystals differed more: KTaO₃'s permittivity was about 330 here and 2,500 there, and BaO's 109 and 75.", "A doped cell is one arrangement, and not an average over them. So the arrangement, and the cell's shape, can decide the sign of a change, and of a trend with the share.", "The learned potential slightly favours polar forms. Of the first 135 cells that were searched again from another seed, two ended lower, by 1 and 4 meV per formula unit. "], "doubts": ["Some of these results are doubtful; see the notes after them."], "static_permittivity_along_a_b_c": {"r²SCAN+rVV10": [77.0, 50.1, 25.3], "PBEsol": [85.4, 54.1, 27.1], "LDA": [80.2, 45.5, 23.0]}, "mean_static_permittivity": {"r²SCAN+rVV10": 50.8, "PBEsol": 55.5, "LDA": 49.6}, "principal_static_permittivities": {"r²SCAN+rVV10": [23.1, 50.1, 79.2], "PBEsol": [24.2, 54.1, 88.4], "LDA": [22.9, 45.5, 80.3]}, "optical_permittivity_along_a_b_c": {"PBEsol on the r²SCAN+rVV10 structure": [6.23, 6.16, 5.64], "PBEsol": [6.21, 6.14, 5.64], "LDA": [6.29, 6.18, 5.65]}, "along a (the most polarisable axis in PBEsol)": {"static_permittivity's_numerical_range": {"r²SCAN+rVV10": [74.5, 79.7], "PBEsol": [82.2, 89.1], "LDA": [77.5, 83.1]}, "permittivity_between_fields_of_±1_MV_per_cm": {"r²SCAN+rVV10": 92.2, "PBEsol": 105, "LDA": 74.1}, "polarisation_gained_in_each_field_uC_per_cm2": {"r²SCAN+rVV10": [8.07, 8.07], "PBEsol": [9.19, 9.19], "LDA": [6.47, 6.47]}, "energy_stored_in_each_field_J_per_cm3": {"r²SCAN+rVV10": [3.91, 3.91], "PBEsol": [4.21, 4.21], "LDA": [3.11, 3.11]}}, "soft_mode_along_a_b_c_per_cm": {"r²SCAN+rVV10": [119, 57, 306], "PBEsol": [110, 57, 296], "LDA": [117, 235, 311]}, "its_share_of_the_ions'_permittivity": {"r²SCAN+rVV10": [0.59, 0.11, 0.46], "PBEsol": [0.56, 0.12, 0.44], "LDA": [0.62, 0.6, 0.44]}, "the_cell's_lowest_and_highest_optical_vibration_per_cm": {"PBEsol": [47, 820]}, "gap_eV": {"r²SCAN+rVV10": 2.58, "PBEsol": 2.2, "LDA": 2.13, "HSE06": 3.73, "dielectric-dependent hybrid": 3.69}, "dielectric-dependent_hybrid's_share_of_exact_exchange": 0.166, "space_group": {"r²SCAN+rVV10": "P-1", "PBEsol": "P-1", "LDA": "P-1"}, "a_b_c_A": {"r²SCAN+rVV10": [3.829, 3.831, 9.861], "PBEsol": [3.823, 3.825, 9.876], "LDA": [3.792, 3.796, 9.8]}, "angles_deg": {"r²SCAN+rVV10": [90.2, 89.8, 90.0], "PBEsol": [90.1, 89.8, 90.0], "LDA": [90.2, 89.6, 90.0]}, "volume_per_formula_unit_A3": {"r²SCAN+rVV10": 36.16, "PBEsol": 36.1, "LDA": 35.27}, "mean_polar_shift_of_Ti_along_a_b_c_A": {"r²SCAN+rVV10": [0.0, 0.0, 0.0], "PBEsol": [0.0, 0.0, 0.0], "LDA": [0.0, 0.0, 0.0]}, "what_explains_them_in_r²SCAN+rVV10": {"by_element": {"Ti": {"mean_bond_A": 1.952, "shortest_bond_A": 1.897, "coordination": 5.9, "largest_shift_A": 0.1, "mean_PBEsol_born_charge_along_a_b_c_e": [6.37, 6.26, 5.39]}, "Zr": {"mean_bond_A": 2.067, "shortest_bond_A": 2.036, "coordination": 5.9, "largest_shift_A": 0.07, "mean_PBEsol_born_charge_along_a_b_c_e": [5.89, 6.09, 5.68]}, "O": {"largest_shift_A": 0.16, "mean_PBEsol_born_charge_along_a_b_c_e": [-3.13, -3.11, -2.73]}}, "framework's_bonds": {"ideal": 48, "lost": 0, "new": 0}, "valence_edge": {"over_the_mean_potential_at_the_oxygen_cores_eV": 122.27, "elements'_shares": {"O": 0.97}}, "conduction_edge": {"over_the_mean_potential_at_the_oxygen_cores_eV": 124.84, "elements'_shares": {"Ti": 0.96}}}, "changes": {"from": "anatase TiO₂, stress-free", "1000 over the mean static permittivity": {"r²SCAN+rVV10": -1.3, "PBEsol": -1.3, "LDA": -2.2, "methods_agree_on_the_sign": "yes"}, "the permittivity between fields of ±1 MV/cm along the most polarisable axis": {"r²SCAN+rVV10": 34.9, "PBEsol": 42.4, "LDA": 21.0, "methods_agree_on_the_sign": "yes"}, "the gap, in eV": {"r²SCAN+rVV10": 0.03, "PBEsol": 0.06, "LDA": 0.02, "HSE06": 0.04, "dielectric-dependent hybrid": 0.19, "methods_agree_on_the_sign": "too close to tell"}}, "r²SCAN+rVV10_structure": {"cell_A": [[3.83, 3.831, 0.001], [3.829, -3.83, 0.013], [-0.015, 0.014, -9.861]], "fractional_positions": {"Ti": "0.9965 0.4986 0.4923; 0.4909 0.9920 0.4927; 0.2535 0.2514 0.2577; 0.0021 0.9977 0.0070; 0.2479 0.7523 0.7430; 0.7591 0.7580 0.2573", "Zr": "0.7533 0.2474 0.7428; 0.4967 0.5026 0.0072", "O": "0.0019 0.5017 0.2940; 0.0084 0.5103 0.6937; 0.0116 0.9925 0.7959; 0.4978 0.9969 0.2941; 0.2416 0.2397 0.0563; 0.2481 0.2483 0.4560; 0.4911 0.9910 0.6938; 0.0007 0.0001 0.2158; 0.2493 0.7499 0.5342; 0.2384 0.7575 0.9541; 0.4915 0.5100 0.7914; 0.7498 0.2512 0.5289; 0.7589 0.7590 0.0562; 0.7522 0.7531 0.4559; 0.7585 0.2400 0.9586; 0.5002 0.4988 0.2211"}}, "notes_on_the_results": {"doubts": ["In PBEsol a field of 1 MV/cm seems to switch the cell to another polarisation or form, which may even lie slightly lower, so the permittivity between the fields includes that jump, and may not be reversible."]}, "run_times": ["a search with the learned potential PET-MAD (24 atoms): 136 s on 16 vCPUs (AMD EPYC).", "PBEsol relaxation in VASP, 3 runs (24 atoms): 249 to 331 s each on 16 vCPUs (AMD EPYC).", "PBEsol forces on displaced atoms in VASP, 3 runs (24 atoms): 1,439 to 1,539 s each on 16 vCPUs (AMD EPYC).", "r²SCAN+rVV10 relaxation in VASP (24 atoms): 907 s on 16 vCPUs (AMD EPYC).", "PBEsol permittivity and Born charges by perturbation theory in VASP, 2 runs (24 atoms): 551 to 571 s each on 16 vCPUs (AMD EPYC).", "r²SCAN+rVV10 forces on displaced atoms in VASP, 3 runs (24 atoms): 539 to 993 s each on 16 vCPUs (AMD EPYC, Intel Xeon).", "r²SCAN+rVV10 relaxation under constant forces in VASP (24 atoms): 1,245 s on 16 vCPUs (AMD EPYC).", "r²SCAN+rVV10 levels on a fine mesh in VASP (24 atoms): 488 s on 16 vCPUs (AMD EPYC).", "PBEsol relaxation under constant forces in VASP (24 atoms): 360 s on 16 vCPUs (AMD EPYC).", "PBEsol levels on a fine mesh in VASP, 2 runs (24 atoms): 303 to 396 s each on 16 vCPUs (AMD EPYC).", "LDA relaxation in VASP (24 atoms): 537 s on 16 vCPUs (AMD EPYC).", "LDA forces on displaced atoms in VASP, 3 runs (24 atoms): 130 to 548 s each on 16 vCPUs (AMD EPYC, Intel Xeon).", "LDA permittivity and Born charges by perturbation theory in VASP (24 atoms): 533 s on 16 vCPUs (AMD EPYC).", "LDA relaxation under constant forces in VASP (24 atoms): 272 s on 16 vCPUs (AMD EPYC).", "LDA levels on a fine mesh in VASP (24 atoms): 288 s on 16 vCPUs (AMD EPYC).", "HSE06 single point in VASP (24 atoms): 661 s on 32 vCPUs (AMD EPYC).", "dielectric-dependent hybrid single point in VASP (24 atoms): 465 s on 32 vCPUs (Intel Xeon)."]}